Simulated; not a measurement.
{"formula": "CaYBiSe4", "space_group": "P2/m", "property": "relaxed structure and formation energy", "method": {"name": "r²SCAN+rVV10", "program": "dft", "known_error": "On compounds with a large volume per atom in our tests, it missed measured formation enthalpies by 0.06 eV per atom and volumes by 1.7% on average. Its competing phases and elements may have used one too. Put on one zero, their energies agreed within 0.13 meV per atom in nine of ten, but about one magnetic run in fifty ended in another state."}, "notes": ["A learned potential took the relaxation's first steps, and DFT finished it. No distortion of lower symmetry was looked for, except any that an order of spins or orbitals brings, so the crystal may be unstable against one.", "The values with spin–orbit coupling rest on a further run, with no atom moved. All the others leave it out. In our tests on four compounds of Pb, formation energies lay 0.12 eV per atom below measured enthalpies on average without the coupling, and 0.03 below with it.", "The hull is built from a list of measured and predicted phases of these elements, in the same method. Most of those were relaxed by a learned potential and then loosely by DFT, which in a few left the potential's cell as it was.", "In our tests the cohesive energies of 22 transition metals missed by 0.4 eV per atom on average, and a compound carries its elements' errors in proportion.", "Without spin–orbit coupling, which lowers free atoms of Tl, Pb, Bi and Po, the cohesive energy is too high.", "A label such as Se1 counts that element's sites, in the structure's order.", "Our list of phases has no other structure of this formula, so none was compared."], "caution": "Some of these results are doubtful; see the notes after them.", "structure": {"cell": {"a": 7.087, "b": 4.145, "c": 7.121, "beta": 108.45}, "sites": [["Ca", "1a", 0, 0, 0], ["Y", "1g", 0.5, 0, 0.5], ["Bi", "1f", 0, 0.5, 0.5], ["Se", "2m", 0.2541, 0, 0.7457], ["Se", "2n", 0.262, 0.5, 0.2529]], "relaxed_in": "r²SCAN+rVV10", "before_relaxation": {"source": "a calculated one, made by putting other elements into a structure from the Materials Project or the Crystallography Open Database and relaxing it with the learned potential PET-OMat", "space_group": "P2/m", "cell": {"a": 7.125, "b": 4.191, "c": 7.22, "beta": 108.11}, "sites": [["Ca", "1a", 0, 0, 0], ["Y", "1g", 0.5, 0, 0.5], ["Bi", "1f", 0, 0.5, 0.5], ["Se", "2m", 0.2523, 0, 0.7427], ["Se", "2n", 0.2635, 0.5, 0.2544]]}}, "values": {"formation_energy_eV_per_atom": -1.582, "energy_above_hull_meV_per_atom": 26, "cohesive_energy_eV_per_atom": 4.43, "band_gap_eV": 1.29, "gap_is_direct": false, "least_direct_gap_eV": 1.57, "density_g_per_cm3": 5.47, "volume_Å3_per_atom": 28.35, "magnetic_order": "none", "formation_energy_with_spin_orbit_eV_per_atom": -1.537, "band_gap_with_spin_orbit_eV": 1.25, "least_direct_gap_with_spin_orbit_eV": 1.52, "dimensions_of_bonding": 3, "is_polar": false, "nearest_neighbours_Å": {"Y–Se": 2.83, "Bi–Se": 2.93, "Ca–Se": 2.93}, "neighbours": {"Ca": "6 Se (2 at 2.93 and 4 at 2.98 Å) [CaSe₆ octahedron]", "Y": "6 Se (2 at 2.83 and 4 at 2.89 Å) [YSe₆ octahedron]", "Bi": "6 Se at 2.93 Å [BiSe₆ octahedron]", "Se1": "1 Y at 2.83 Å, 1 Ca at 2.93 Å and 2 Bi at 2.93 Å", "Se2": "2 Y at 2.89 Å, 1 Bi at 2.93 Å and 2 Ca at 2.98 Å"}, "lowest_mixture_of_other_formulas": [{"formula": "CaY2Se4", "space_group": "Pnma", "share_of_atoms": 0.5, "formation_energy_eV_per_atom": -2.236, "structure_is_by_analogy": true}, {"formula": "Bi2Se3", "space_group": "R-3m", "share_of_atoms": 0.357, "formation_energy_eV_per_atom": -0.439, "structure_is_from": "the Materials Project"}, {"formula": "CaSe", "space_group": "Fm-3m", "share_of_atoms": 0.143, "formation_energy_eV_per_atom": -2.337, "structure_is_from": "the Materials Project"}], "energy_above_that_mixture_meV_per_atom": 26}, "notes_on_the_results": {"notes": ["Through its 6 Se, Ca shares edges with 2 Ca, 2 Y and 4 Bi, and corners with 6 Y. Through its 6 Se, Y shares edges with 2 Ca, 2 Y and 4 Bi, and corners with 6 Ca. Through its 6 Se, Bi shares edges with 4 Ca, 4 Y and 2 Bi.", "The formation energy is relative to fcc Ca, hcp Y (ferromagnetic in r²SCAN+rVV10, unlike the real metal; the moments lower that metal by about 40 meV per Y atom), rhombohedral Bi and trigonal Se.", "No moments survive from a start with parallel spins.", "The band gap is indirect, from the zone-boundary point k = (0, 0.5, 0) to Γ. The least direct gap lies at the zone-boundary point k = (0.5, 0, −0.5). Here k is in the reciprocal axes of the conventional cell.", "Spin–orbit coupling narrows the gap in r²SCAN+rVV10 little, if at all. In our tests on such compounds of Pb, Bi or Po, that gap was typically 20 to 30% narrower than HSE06's, which may itself be too wide."]}, "run_times": {"relaxation_and_ground_state": ["The learned potential PET-MAD, first guess at the structure, which DFT may not use (7 atoms): 14 s on 4 vCPUs (AMD EPYC).", "r²SCAN+rVV10 single point, 3 runs (7 atoms): from 9 s (32 k-points) to 17 s (210 k-points) on 4 vCPUs (AMD EPYC), summing to 38 s.", "r²SCAN+rVV10 relaxation (7 atoms, 54 k-points, 6 steps): 14 s on 4 vCPUs (AMD EPYC).", "r²SCAN+rVV10 single point with band energies (7 atoms, 54 k-points, bands at 115 k-points): 8 s on 16 vCPUs (AMD EPYC).", "r²SCAN+rVV10 single point with band energies (7 atoms, 54 k-points, bands at 34 k-points): 9 s on 4 vCPUs (AMD EPYC).", "r²SCAN+rVV10+SOC single point with band energies (7 atoms, 32 k-points, bands at 14 k-points): 10 s on 16 vCPUs (AMD EPYC).", "Together these used 9.8 vCPU-minutes."]}}